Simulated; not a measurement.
{"material": "amorphous Cu₅₁Si₂₆Nb₂₃", "family": "amorphous metals", "design": {"base": "Cu", "second": "Nb", "second_percent": 23, "third": "Si", "third_percent": 26, "fourth": null, "fourth_percent": 0}, "nominal_atomic_percent": {"Cu": 51.0, "Nb": 23.0, "Si": 26.0}, "method": "The learned potential PET-MAD-S 1.6 cooled 6 melts of about 100 atoms (starting temperature 1900 to 2000 K) at 21 to 22 K/ps, with its pressure corrected to DFT's, to 45% of their starting temperature, and then to 300 K in a few ps. r²SCAN then relaxed each glass's atoms and volume at 0 K. So fast a quench leaves more disorder than a real glass has, and the composition may really crystallise or unmix. VASP then calculated the cells in r²SCAN at one k-point, without spin. A cell counts as relaxed if no force is over 0.15 eV/Å. A learned potential proposes how the ions follow a strain, and directions in which it slides are pinned. That can leave one cell's modulus a fifth too high. The moduli are Voigt's averages, an upper bound. Neighbours are counted within the mean of their solid-angle shells, and their means are over the atoms. The mean bond length averages each kind of bond's median. In the list of neighbours alone, the pairs of Nb with any metal are instead counted up to the first minimum in each pair's radial distribution function, pooled over our metallic glasses: 3.64 Å for Cu–Nb and 3.90 Å for Nb–Nb. Those minima are broad, and cutoffs that were 0.1 Å shorter would lower the count around Nb by 1%. The longest of those pairs needn't touch. The solid-angle shells leave out a large atom's furthest neighbours, so the mean coordination number is under this list's average of 12.5, and the mean bond length is shorter than it would be over this list's pairs. Counts up to those minima weren't in the check against measurements. The formation energy is from the elements' crystals and molecules, whose runs had their own cutoff and k-meshes, with no correction.", "check_against_measurements": {"summary": "Against measurements on amorphous metals, this method's mean error, and its root-mean-square error in a change, were: density 3% high and 9% (31 cases); Young's modulus 9% low and 17% (58 cases, and 2 with no value). Over amorphous materials of all sorts, they were 1% high and 2% for 50 bond lengths, and 1% high and 13% for 53 coordination numbers. No formation energy or thermal conductivity was compared. Magnetisations were compared almost only for alloys rich in Fe, Co and Ni. The spins start parallel, so a dilute alloy can keep a moment here and really be no ferromagnet, as Co₄₅Y₅₅ did, with 0.12 T.", "properties": {"density": {"bar": "missed, with an error in a change of 9%, against a bar of 5.5% and 80% for predicting no change", "least_change_taken_as_resolved": "10%"}, "Young's modulus": {"bar": "missed, with an error in a change of 17% (20% among films), against a bar of 11% and 81% for predicting no change", "least_change_taken_as_resolved": "22%"}}}, "caution": "Some of these results are doubtful; see the notes after them.", "density_g_per_cm3": {"mean": 7.477, "standard_error": 0.008, "cells": 6}, "youngs_modulus_gpa": null, "mean_coordination": {"mean": 11.97, "standard_error": 0.071, "cells": 6}, "mean_bond_length_angstrom": {"mean": 2.666, "standard_error": 0.003, "cells": 6}, "formation_energy_ev_per_atom": {"mean": -0.136, "standard_error": 0.006, "cells": 6}, "reuss_lower_bound_on_youngs_modulus_gpa": null, "neighbours": {"Cu": {"Cu": {"number": 6.15, "median_distance_angstrom": 2.576}, "Nb": {"number": 2.771, "median_distance_angstrom": 2.875}, "Si": {"number": 3.059, "median_distance_angstrom": 2.462}}, "Nb": {"Cu": {"number": 6.145, "median_distance_angstrom": 2.875}, "Nb": {"number": 5.087, "median_distance_angstrom": 3.135}, "Si": {"number": 4.384, "median_distance_angstrom": 2.705}}, "Si": {"Cu": {"number": 6.0, "median_distance_angstrom": 2.462}, "Nb": {"number": 3.878, "median_distance_angstrom": 2.705}, "Si": {"number": 0.795, "median_distance_angstrom": 2.767}}}, "notes_on_the_results": {"why_null": "Values of youngs_modulus_gpa and reuss_lower_bound_on_youngs_modulus_gpa that aren't known to be sound are left out.", "remarks": ["Cell 5 gave no elastic constants. The learned potential, which proposes the ions' moves, kept sliding into other minima.", "For Si–Si, over half of the pairs counted lie more than 0.4 Å beyond the sum of their covalent radii, so the figures may take in near contacts as well as bonds."]}, "run_times": ["melt and quench on the learned potential PET-MAD-S 1.6 (with VASP's single points, to correct its pressure), 6 runs (100 atoms): 3,291 to 10,455 s each on 4 vCPUs (AMD EPYC, Intel Xeon).", "r²SCAN relaxation in VASP, 6 runs (100 atoms): 1,037 to 3,025 s each on 16 vCPUs (AMD EPYC, Intel Xeon).", "r²SCAN elastic constants in VASP, 5 runs (100 atoms): 1,471 to 2,105 s each on 16 vCPUs (AMD EPYC, Intel Xeon).", "r²SCAN elastic constants in VASP, with no result: 1,828 s on 16 vCPUs (AMD EPYC)."]}